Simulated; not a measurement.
{"formula": "K3Ba2NpO6", "space_group": "C2/m", "property": "magnetic ordering temperature, exchange couplings and magnons", "method": {"name": "r²SCAN+U (U = 1 eV on Np) fit to collinear orders' energies, with a classical Monte Carlo", "program": "The DFT code and UppASD 6.0.2", "known_error": "Our tests had too few crystals with such spins to give its error."}, "notes": ["These values belong to the calculated collinear order, which may well not be the real one, and another order would have others.", "The couplings are from the energies of collinear orders, with the relaxed crystal held. 10 runs were made, in cells of up to 24 atoms. The k-meshes have 18 to 24 points.", "The Curie–Weiss temperature is much rougher than an ordering temperature, and can have the wrong sign where couplings compete.", "With the same couplings, quantum spins S would have mean-field and Curie–Weiss temperatures (S + 1)/S times as large as these classical ones.", "With a U the couplings and magnons may still be too strong. Classical spins order too low, which can hide that in the temperature.", "The remaining notes are on the crystal's structure and ground state.", "The ground state's moments on neptunium are the spins alone, without the orbital moments that spin–orbit coupling brings. The real moments on neptunium, and their order, may be quite different, or they may vanish.", "With spin–orbit coupling a gap in r²SCAN+U is usually too narrow, so it needn't be nearer the real one than the gap without.", "r²SCAN+U can choose the wrong magnetic order, or give one to a crystal that really has none."], "caution": "The crystal's structure or ground state is in some doubt; see the notes after the results.", "structure": {"cell": {"a": 6.577, "b": 11.386, "c": 6.539, "beta": 109.57}, "sites": [["K", "2a", 0, 0, 0], ["K", "4g", 0, 0.3417, 0], ["Ba", "4h", 0, 0.1672, 0.5], ["Np", "2d", 0, 0.5, 0.5], ["O", "4i", 0.2868, 0, 0.6924], ["O", "8j", 0.2048, 0.3627, 0.6982]], "relaxed_in": "r²SCAN+U (U = 1 eV on Np)", "starting_structure": "a calculated one from the Alexandria database"}, "values": {"curie_temperature_K": null}, "ground_state": {"method": "r²SCAN+U", "program": "dft", "energy_above_hull_meV_per_atom": 0, "magnetic_order": "ferromagnetic", "kind_of_order_is_decided_in_this_method": false}, "notes_on_the_results": {"notes": ["Because of the f moments of Np, none of the figures below is given as a value.", "They are fitted to E = −Σ J e·e over pairs of unit vectors, so a positive J favours parallel spins. There are 5 couplings, out to 8.5 Å, which take in those of longer bonds. They have as many terms as there are energies, so nothing tests the fit. The spins are Np 2.0 μB, by the orders' net moments. Spin–orbit coupling is left out, and the functional describes the f moments of Np badly, so what follows may be far from the truth.", "The chief couplings in meV, each with the first atom's number of such neighbours: Np–Np +0.01 (2 at 6.54 Å), +0.10 (4 at 6.58 Å), −0.03 (2 at 6.58 Å), +0.01 (2 at 7.56 Å), +0.01 (4 at 8.46 Å).", "All of one atom's couplings add up to: Np +0.44 meV.", "In the model this order is stable against every small turn, so no spiral, canting or other order lies lower.", "In a classical Monte Carlo (UppASD) it orders at 1.2 K, against 1.7 K in mean field. The Curie–Weiss temperature is +1.7 K for these classical spins.", "Magnons, by UppASD's linear spin-wave theory without anisotropy: their band is 0.90 meV wide, and the stiffness D of ħω = Dq² is 2.5 meV Å², the geometric mean of three principal values that run from 1.2 to 7.1. That is an exchange stiffness A of 0.01 pJ/m.", "The remaining notes are on the crystal's structure and ground state.", "The magnetic order is undecided, since the lowest states are too close to rank with confidence.", "The gap depends on the order: in r²SCAN+U and on the same k-points, another state, with opposed spins and no net moment, has a gap that is 0.11 eV wider."]}, "run_times": {"this_property": ["r²SCAN+U single point, 8 runs (24 atoms, spin-polarised): from 17 s (24 k-points) to 40 s (18 k-points) on 16 vCPUs (Intel Xeon), summing to 3.5 min.", "r²SCAN+U single point, 2 runs (24 atoms, 18 k-points, spin-polarised): 78 s to 2.2 min each on 4 vCPUs (Intel Xeon).", "UppASD, classical Heisenberg Monte Carlo temperature scan with the model's ground state and spin waves (1 spin and 7 couplings per cell, supercells of some thousands of spins): 16 s on 16 vCPUs (Intel Xeon).", "Together these used 73 vCPU-minutes."]}}